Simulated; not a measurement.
{"formula": "YRu2GeSi", "space_group": "I4mm", "property": "electric field gradients and quadrupole couplings", "method": {"name": "r²SCAN", "program": "dft", "known_error": "In our tests on 74 crystals, 83 quadrupole couplings of various elements lay typically 10% from the measured ones, and within 25% four times in five, though small ones can be far off."}, "notes": ["The gradients are for atoms at rest. Vzz is the tensor's principal value of largest size. A coupling is the size of eQVzz/h, for the isotope's tabulated quadrupole moment Q (Stone, IAEA, INDC(NDS)-0833, 2021)."], "caution": "Some of these results are doubtful; see the notes after them.", "values": {"sites": {"Y": {"Vzz_1e21_V_per_m2": -9.41, "asymmetry": 0.0}, "Ru": {"Vzz_1e21_V_per_m2": 5.49, "asymmetry": 0.42, "isotope": "101Ru", "quadrupole_coupling_size_MHz": 61.1, "highest_NQR_line_MHz": 17.7}, "Ge": {"Vzz_1e21_V_per_m2": 4.51, "asymmetry": 0.0, "Vzz_axis": "along c (towards a neighbouring Si)", "isotope": "73Ge", "quadrupole_coupling_size_MHz": 21.4, "highest_NQR_line_MHz": 3.57}, "Si": {"Vzz_1e21_V_per_m2": 3.34, "asymmetry": 0.0}}}, "structure": {"cell": {"a": 4.199, "c": 9.679}, "sites": [["Y", "2a", 0, 0, 0], ["Ru", "4b", 0, 0.5, 0.2453], ["Ge", "2a", 0, 0, 0.3728], ["Si", "2a", 0, 0, 0.6365]], "relaxed_in": "r²SCAN", "starting_structure": "a calculated one from the Open Quantum Materials Database"}, "ground_state": {"method": "r²SCAN", "program": "dft", "energy_above_hull_meV_per_atom": 0, "magnetic_order": "none"}, "notes_on_the_results": {"notes": ["By Löwdin's projections, Ge's p orbital along the axis of Vzz holds 0.94 electrons, and the two across it 1.02 each on average. These counts move charge from anions to cations, so they compare only between sites with like neighbours, and to about 0.03 electron. In our tests an imbalance of under 0.2 electron followed the gradient poorly.", "At Y, Ru and Si, a coarser mesh of k-points may change the gradient by up to a quarter, or by 0.04 × 10²¹ V/m² where it is small."]}, "run_times": {"this_property": ["r²SCAN single point with electric field gradients, 2 runs (5 atoms): 21 s (2,025 k-points) and 34 s (4,800 k-points) on 4 vCPUs (AMD EPYC).", "r²SCAN single point (5 atoms, 1,125 k-points): 12 s on 4 vCPUs (AMD EPYC).", "Together these used 4.5 vCPU-minutes."]}}